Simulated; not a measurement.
{"formula": "PbWO4", "space_group": "I4_1/a", "property": "the elastic constants, and the bulk, shear and Young's moduli, in a hybrid", "method": {"name": "small strains in a hybrid, starting from the crystal as relaxed in r²SCANh", "program": "dft", "run_in": "r²SCANh", "as_run": ["The DFT code strained the relaxed crystal in r²SCANh. Its stresses are corrected for a coarse k-mesh by runs of r²SCAN."], "in_general": "The crystal is strained slightly along each independent direction, in the hybrid that relaxed it and its own magnetic order. Each cell's atoms are relaxed on a coarse k-mesh, and r²SCAN's change of stress on a fine one corrects for that, except in a magnetic or correlated insulator, or where a strain nearly closes r²SCAN's gap. The moduli are Hill's means at 0 K. The DFT code relaxes the crystal and each strained cell's atoms, and gives the stresses. Our own scripts combine them and fit the constants."}, "notes": ["The DFT code strained the relaxed crystal in r²SCANh. Its stresses are corrected for a coarse k-mesh by runs of r²SCAN."], "values": {"bulk_modulus_in_GPa": 77, "shear_modulus_in_GPa": 27, "Young's_modulus_in_GPa": 72}, "structure": {"origin_choice": 2, "cell": {"a": 5.476, "c": 12.008}, "sites": [["Pb", "4a", 0, 0.25, 0.125], ["W", "4b", 0, 0.25, 0.625], ["O", "16f", 0.1406, 0.0185, 0.7071]], "relaxed_in": "r²SCANh", "starting_structure": "a measured one from the Crystallography Open Database"}, "notes_on_the_results": {"notes": ["Elastic constants in GPa (atoms relaxed under strains of about 1%, x along a and y in the plane of a and b): C₁₁ = 116, C₁₂ = 72.1, C₁₃ = 54.9, C₃₃ = 101, C₄₄ = 25.9, C₆₆ = 41.5, C₁₆ = −13.3.", "A polycrystal, by Hill's mean: bulk modulus 76.8 GPa, shear modulus 27.0 GPa, Young's modulus 72.5 GPa, Poisson's ratio 0.34.", "Held at the hybrid's lattice and not its own, and with its atoms relaxed, r²SCAN gives a bulk modulus of 77.4 GPa and a shear modulus of 26.8 GPa."]}, "run_times": {"this_calculation": ["r²SCAN relaxation in a fixed cell for the elastic constants, 5 runs (12 atoms, 128 k-points): from 8 s (4 steps) to 25 s (7 steps) on 16 vCPUs (AMD EPYC), summing to 87 s.", "r²SCANh relaxation in a fixed cell for the elastic constants, 4 runs (12 atoms, 16 k-points): from 42 s (3 steps) to 1.8 min (5 steps) on 16 vCPUs (AMD EPYC), summing to 5.0 min.", "r²SCAN single point for the elastic constants, 8 runs (12 atoms): from 4 s (16 k-points) to 13 s (128 k-points) on 4 vCPUs (AMD EPYC), summing to 63 s.", "Together these used 1.8 vCPU-hours."]}}